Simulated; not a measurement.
{"material": "LaScO₃/SrHfO₃ on PbSnO₃(001)", "family": "junctions of perovskite oxides", "design": {"substrate": "PbSnO3", "face": "001", "first": "LaScO3", "second": "SrHfO3"}, "junction": "LaScO₃/SrHfO₃ on PbSnO₃(001)", "structure": "perovskite", "substrate": "PbSnO₃", "face": "(001)", "method": {"program": "dft", "version": "0.2.0 for most permittivities and relaxations of superlattices", "settings": "PAW at 520 eV. Each layer is relaxed in r²SCAN as a strained bulk crystal. Its band edges are those of a dielectric-dependent hybrid, which is PBE0 with its share of exact exchange set once to the inverse of the layer's electronic permittivity in r²SCAN. r²SCAN adds the shifts from a finer k-mesh and from spin–orbit coupling. The potentials at the atoms of an r²SCAN superlattice line up the two layers, whose middles are held while the interfaces relax, and the barriers are the mean of its two interfaces'."}, "check_against_measurements": {"summary": "The barrier for holes was compared with five measured junctions (Schafranek et al., 2011; Treske et al., 2015; Baniecki et al., 2017; Kim et al., 2019; Hoffmann et al., 2026), which are too few for a verdict. Two of the five are photoemission values that their authors think 0.3 and 0.4 eV too small, and two more junctions were left out since laboratories disagree. Its mean error was 0.58 eV in a value, more than the measured values' mean size of 0.34 eV, and 0.43 eV in a change between two junctions, which beats predicting no change (0.73 eV) only through one of the five. Two barriers calculated as 1.1 eV were measured as 0.16 and 0.30 eV, and one calculated as −0.54 eV as 0.15 eV. HSE06, which hadn't been chosen beforehand, did better on the same five, with 0.37 eV in a value and 0.16 eV in a change. The barrier for electrons did worse than predicting no change, with a mean error of 1.2 eV on six junctions, whose values were derived from valence offsets and gaps, or from tunnelling fits that their authors call underestimates (Kim et al., 2017 and 2019; Cho et al., 2021). Alloys and the gaps are unchecked.", "properties": {"barrier for holes": {"bar": "missed, with too few cases, an error in a change of 0.43 eV, against a bar of 0.35 and 0.73 for predicting no change, and an error in a value of 0.58 eV, against a bar of 0.17", "least_change_taken_as_resolved": "0.75 eV"}}, "failed": {"barrier for electrons": "an error in a change of 0.83 eV, against a bar of 0.13 and 0.27 for predicting no change"}}, "warnings": "An alloy is one small ordered cell, the interfaces are undoped, and the atoms don't vibrate. Whether a layer could be grown, or would relax its strain, separate or take another structure, is untested. Each bulk layer keeps a centre of inversion, so a ferroelectric is calculated unpolarised. The superlattice's free planes can polarise. In five junctions with a titanate, barring their moves in the plane changed the r²SCAN line-up by up to 0.05 eV. Relaxed in the DFT code's r²SCAN, eleven alloys' lattice constants lay from 0.1% below to 0.8% above the interpolated ones, so an alloy's strains can be out by that much. Two B cations in equal amounts are in rock-salt order, whose gap may be far from a random alloy's. The layers share an AO plane at one interface and a BO₂ plane at the other, and the barriers are the mean of the two. Those planes leave no charge even where the cations' valences differ, so any electron gas is left out.", "definitions": "The barrier for electrons is the second layer's conduction edge less the first's, and that for holes is the first's valence edge less the second's. Of the four methods, the last is the result, and the only one that the check against measurements speaks of. The substrate only sets the lattice in the plane. Strain is positive under tension, against a lattice that in an alloy is interpolated linearly between calculated ones.", "barriers_from_the_first_layer_into_the_second_eV": {"r²SCAN": {"electrons": 0.018, "holes": 0.305}, "HSE06": {"electrons": -0.297, "holes": 0.364}, "dielectric-dependent hybrid": {"electrons": -0.158, "holes": 0.529}, "that hybrid with spin–orbit coupling": {"electrons": -0.222, "holes": 0.498}}, "calculated_alignment": "staggered (type II)", "layers": [{"material": "LaScO₃", "is_an_ordered_model_of_an_alloy": false, "strains_along_the_cell_vectors_in_the_plane_percent": [0.45, 0.45], "principal_strains_in_the_plane_percent": [0.45, 0.45], "strain_along_the_growth_percent": -0.48, "mean_bonds_A": {"Sc–O": 2.109}, "mean_B_O_B_angles_degrees": {"in the plane": 149.5, "across the plane": 146.9}, "electronic_permittivity_r2scan": 4.63, "share_of_exact_exchange": 0.216, "orbitals_of_the_edges_r2scan": {"valence": {"O 2p": 0.959, "La 5p": 0.011, "La 5d": 0.019, "La 4f": 0.006}, "conduction": {"O 2p": 0.021, "Sc 3d": 0.629, "La 5d": 0.097, "La 4f": 0.251}}, "gap_eV": {"r²SCAN": 4.422, "HSE06": 5.76, "dielectric-dependent hybrid": 6.156, "that hybrid with spin–orbit coupling": 6.15}, "structure_before_relaxing_A": {"symbols": ["O", "O", "O", "O", "O", "O", "O", "O", "O", "O", "O", "O", "Sc", "Sc", "Sc", "Sc", "La", "La", "La", "La"], "cell": [[5.759, 0.0, 0.0], [0.0, 5.759, 0.0], [0.0, 0.0, 8.08502]], "positions": [[1.295775, 1.583725, -0.202143], [4.175275, 1.295775, 0.202143], [1.583725, 4.463225, -0.202143], [4.463225, 4.175275, 0.202143], [0.287926, 0.0, 2.021255], [2.591574, 2.8795, 2.021255], [1.295775, 1.583725, 4.244653], [4.175275, 1.295775, 3.840367], [1.583725, 4.463225, 4.244653], [4.463225, 4.175275, 3.840367], [-0.287926, 0.0, 6.063765], [3.167426, 2.8795, 6.063765], [0.0, 0.0, 0.0], [2.8795, 2.8795, 0.0], [0.0, 0.0, 4.04251], [2.8795, 2.8795, 4.04251], [2.8795, 0.0, 2.021255], [0.0, 2.8795, 2.021255], [2.8795, 0.0, 6.063765], [0.0, 2.8795, 6.063765]]}, "structure_after_relaxing_A": {"symbols": ["O", "O", "O", "O", "O", "O", "O", "O", "O", "O", "O", "O", "Sc", "Sc", "Sc", "Sc", "La", "La", "La", "La"], "cell": [[5.759, 0.0, 0.0], [0.0, 5.759, 0.0], [0.0, 0.0, 8.068466]], "positions": [[1.187684, 1.699473, 7.646328], [4.067184, 1.180027, 0.422139], [1.691816, 4.578973, 7.646328], [4.571316, 4.059527, 0.422139], [0.571064, 0.181458, 2.017117], [2.308436, 3.060958, 2.017117], [1.187684, 1.699473, 4.456372], [4.067184, 1.180027, 3.612094], [1.691816, 4.578973, 4.456372], [4.571316, 4.059527, 3.612094], [5.187936, -0.181458, 6.05135], [3.450564, 2.698042, 6.05135], [0.0, 0.0, 0.0], [2.8795, 2.8795, 0.0], [0.0, 0.0, 4.034233], [2.8795, 2.8795, 4.034233], [2.932813, -0.233683, 2.017117], [-0.053313, 2.645817, 2.017117], [2.826187, 0.233683, 6.05135], [0.053313, 3.113183, 6.05135]]}}, {"material": "SrHfO₃", "is_an_ordered_model_of_an_alloy": false, "strains_along_the_cell_vectors_in_the_plane_percent": [-0.36, -0.36], "principal_strains_in_the_plane_percent": [-0.36, -0.36], "strain_along_the_growth_percent": 0.15, "mean_bonds_A": {"Hf–O": 2.079}, "mean_B_O_B_angles_degrees": {"in the plane": 157.4, "across the plane": 157.8}, "electronic_permittivity_r2scan": 4.08, "share_of_exact_exchange": 0.245, "orbitals_of_the_edges_r2scan": {"valence": {"O 2p": 0.979, "Hf 5p": 0.009, "Hf 4f": 0.009}, "conduction": {"O 2p": 0.024, "Hf 5d": 0.976}}, "gap_eV": {"r²SCAN": 4.745, "HSE06": 5.826, "dielectric-dependent hybrid": 6.526, "that hybrid with spin–orbit coupling": 6.425}, "structure_before_relaxing_A": {"symbols": ["O", "O", "O", "O", "O", "O", "O", "O", "O", "O", "O", "O", "Hf", "Hf", "Hf", "Hf", "Sr", "Sr", "Sr", "Sr"], "cell": [[5.759, 0.0, 0.0], [0.0, 5.759, 0.0], [0.0, 0.0, 8.191871]], "positions": [[1.295775, 1.583725, -0.204801], [4.175275, 1.295775, 0.204801], [1.583725, 4.463225, -0.204801], [4.463225, 4.175275, 0.204801], [0.287945, 0.0, 2.047968], [2.591555, 2.8795, 2.047968], [1.295775, 1.583725, 4.300736], [4.175275, 1.295775, 3.891135], [1.583725, 4.463225, 4.300736], [4.463225, 4.175275, 3.891135], [-0.287945, 0.0, 6.143903], [3.167445, 2.8795, 6.143903], [0.0, 0.0, 0.0], [2.8795, 2.8795, 0.0], [0.0, 0.0, 4.095935], [2.8795, 2.8795, 4.095935], [2.8795, 0.0, 2.047968], [0.0, 2.8795, 2.047968], [2.8795, 0.0, 6.143903], [0.0, 2.8795, 6.143903]]}, "structure_after_relaxing_A": {"symbols": ["O", "O", "O", "O", "O", "O", "O", "O", "O", "O", "O", "O", "Hf", "Hf", "Hf", "Hf", "Sr", "Sr", "Sr", "Sr"], "cell": [[5.759, 0.0, 0.0], [0.0, 5.759, 0.0], [0.0, 0.0, 8.185907]], "positions": [[1.241188, 1.638933, 7.892631], [4.120688, 1.240567, 0.293275], [1.638312, 4.518433, 7.892631], [4.517812, 4.120067, 0.293275], [0.391888, 0.08451, 2.046477], [2.487612, 2.96401, 2.046477], [1.241188, 1.638933, 4.386229], [4.120688, 1.240567, 3.799678], [1.638312, 4.518433, 4.386229], [4.517812, 4.120067, 3.799678], [5.367112, -0.08451, 6.13943], [3.271388, 2.79499, 6.13943], [0.0, 0.0, -0.0], [2.8795, 2.8795, -0.0], [0.0, -0.0, 4.092953], [2.8795, 2.8795, 4.092953], [2.908681, -0.148815, 2.046477], [-0.029181, 2.730685, 2.046477], [2.850319, 0.148815, 6.13943], [0.029181, 3.028315, 6.13943]]}}], "superlattice": {"thicknesses_A": {"LaScO₃": 22.2, "SrHfO₃": 26.6}, "atoms_held": [1, 3, 6, 8, 11, 14, 17, 20, 23, 26, 29, 31, 34, 36, 39, 42, 45, 48, 51, 53, 56, 59, 63, 66, 70, 73, 76, 79, 82, 85, 89, 92, 95, 98, 102, 105, 108, 111, 115, 118], "structure_before_relaxing_A": {"symbols": ["O", "O", "O", "O", "O", "O", "O", "O", "O", "O", "O", "O", "O", "O", "O", "O", "O", "O", "O", "O", "O", "O", "O", "O", "O", "O", "O", "O", "O", "O", "O", "O", "O", "Sc", "Sc", "Sc", "Sc", "Sc", "Sc", "Sc", "Sc", "Sc", "Sc", "Sc", "La", "La", "La", "La", "La", "La", "La", "La", "La", "La", "La", "O", "O", "O", "O", "O", "O", "O", "O", "O", "O", "O", "O", "O", "O", "O", "O", "O", "O", "O", "O", "O", "O", "O", "O", "O", "O", "O", "O", "O", "O", "O", "O", "O", "O", "O", "O", "O", "O", "O", "Hf", "Hf", "Hf", "Hf", "Hf", "Hf", "Hf", "Hf", "Hf", "Hf", "Hf", "Hf", "Hf", "Sr", "Sr", "Sr", "Sr", "Sr", "Sr", "Sr", "Sr", "Sr", "Sr", "Sr", "Sr", "Sr"], "cell": [[5.759, 0.0, 0.0], [0.0, 5.759, 0.0], [0.0, 0.0, 48.792479]], "positions": [[1.187684, 1.699473, 48.370341], [1.187684, 1.699473, 7.646328], [1.187684, 1.699473, 15.714794], [4.067184, 1.180027, 8.490605], [4.067184, 1.180027, 16.559071], [1.691816, 4.578973, 48.370341], [1.691816, 4.578973, 7.646328], [1.691816, 4.578973, 15.714794], [4.571316, 4.059527, 8.490605], [4.571316, 4.059527, 16.559071], [0.571064, 0.181458, 2.017117], [0.571064, 0.181458, 10.085583], [0.571064, 0.181458, 18.154049], [2.308436, 3.060958, 2.017117], [2.308436, 3.060958, 10.085583], [2.308436, 3.060958, 18.154049], [1.187684, 1.699473, 4.456372], [1.187684, 1.699473, 12.524838], [1.187684, 1.699473, 20.593304], [4.067184, 1.180027, 3.612094], [4.067184, 1.180027, 11.68056], [4.067184, 1.180027, 19.749026], [1.691816, 4.578973, 4.456372], [1.691816, 4.578973, 12.524838], [1.691816, 4.578973, 20.593304], [4.571316, 4.059527, 3.612094], [4.571316, 4.059527, 11.68056], [4.571316, 4.059527, 19.749026], [5.187936, 5.577542, 6.05135], [5.187936, 5.577542, 14.119816], [3.450564, 2.698042, 6.05135], [3.450564, 2.698042, 14.119816], [3.450564, 2.698042, 22.188282], [0.0, 0.0, -0.0], [0.0, 0.0, 8.068466], [0.0, 0.0, 16.136932], [2.8795, 2.8795, 8.068466], [2.8795, 2.8795, 16.136932], [0.0, 0.0, 4.034233], [0.0, 0.0, 12.102699], [0.0, 0.0, 20.171165], [2.8795, 2.8795, 4.034233], [2.8795, 2.8795, 12.102699], [2.8795, 2.8795, 20.171165], [2.932813, 5.525317, 2.017117], [2.932813, 5.525317, 10.085583], [2.932813, 5.525317, 18.154049], [5.705687, 2.645817, 2.017117], [5.705687, 2.645817, 10.085583], [5.705687, 2.645817, 18.154049], [2.826187, 0.233683, 6.05135], [2.826187, 0.233683, 14.119816], [0.053313, 3.113183, 6.05135], [0.053313, 3.113183, 14.119816], [0.053313, 3.113183, 22.188282], [1.241188, 1.638933, 23.941482], [1.241188, 1.638933, 32.127389], [1.241188, 1.638933, 40.313296], [4.120688, 1.240567, 24.528033], [4.120688, 1.240567, 32.71394], [4.120688, 1.240567, 40.899847], [4.120688, 1.240567, 0.293275], [1.638312, 4.518433, 23.941482], [1.638312, 4.518433, 32.127389], [1.638312, 4.518433, 40.313296], [4.517812, 4.120067, 24.528033], [4.517812, 4.120067, 32.71394], [4.517812, 4.120067, 40.899847], [4.517812, 4.120067, 0.293275], [0.391888, 0.08451, 26.281235], [0.391888, 0.08451, 34.467142], [0.391888, 0.08451, 42.653049], [2.487612, 2.96401, 26.281235], [2.487612, 2.96401, 34.467142], [2.487612, 2.96401, 42.653049], [1.241188, 1.638933, 28.620987], [1.241188, 1.638933, 36.806894], [1.241188, 1.638933, 44.992801], [4.120688, 1.240567, 28.034436], [4.120688, 1.240567, 36.220343], [4.120688, 1.240567, 44.40625], [1.638312, 4.518433, 28.620987], [1.638312, 4.518433, 36.806894], [1.638312, 4.518433, 44.992801], [4.517812, 4.120067, 28.034436], [4.517812, 4.120067, 36.220343], [4.517812, 4.120067, 44.40625], [5.367112, 5.67449, 22.188281], [5.367112, 5.67449, 30.374188], [5.367112, 5.67449, 38.560095], [5.367112, 5.67449, 46.746002], [3.271388, 2.79499, 30.374188], [3.271388, 2.79499, 38.560095], [3.271388, 2.79499, 46.746002], [0.0, 0.0, 24.234758], [0.0, 0.0, 32.420665], [0.0, 0.0, 40.606572], [2.8795, 2.8795, 24.234758], [2.8795, 2.8795, 32.420665], [2.8795, 2.8795, 40.606572], [2.8795, 2.8795, 0.0], [0.0, 0.0, 28.327711], [0.0, 0.0, 36.513618], [0.0, 0.0, 44.699525], [2.8795, 2.8795, 28.327711], [2.8795, 2.8795, 36.513618], [2.8795, 2.8795, 44.699525], [2.908681, 5.610185, 26.281235], [2.908681, 5.610185, 34.467142], [2.908681, 5.610185, 42.653049], [5.729819, 2.730685, 26.281235], [5.729819, 2.730685, 34.467142], [5.729819, 2.730685, 42.653049], [2.850319, 0.148815, 22.188281], [2.850319, 0.148815, 30.374188], [2.850319, 0.148815, 38.560095], [2.850319, 0.148815, 46.746002], [0.029181, 3.028315, 30.374188], [0.029181, 3.028315, 38.560095], [0.029181, 3.028315, 46.746002]]}, "structure_after_relaxing_A": {"symbols": ["O", "O", "O", "O", "O", "O", "O", "O", "O", "O", "O", "O", "O", "O", "O", "O", "O", "O", "O", "O", "O", "O", "O", "O", "O", "O", "O", "O", "O", "O", "O", "O", "O", "Sc", "Sc", "Sc", "Sc", "Sc", "Sc", "Sc", "Sc", "Sc", "Sc", "Sc", "La", "La", "La", "La", "La", "La", "La", "La", "La", "La", "La", "O", "O", "O", "O", "O", "O", "O", "O", "O", "O", "O", "O", "O", "O", "O", "O", "O", "O", "O", "O", "O", "O", "O", "O", "O", "O", "O", "O", "O", "O", "O", "O", "O", "O", "O", "O", "O", "O", "O", "Hf", "Hf", "Hf", "Hf", "Hf", "Hf", "Hf", "Hf", "Hf", "Hf", "Hf", "Hf", "Hf", "Sr", "Sr", "Sr", "Sr", "Sr", "Sr", "Sr", "Sr", "Sr", "Sr", "Sr", "Sr", "Sr"], "cell": [[5.759, 0.0, 0.0], [0.0, 5.759, 0.0], [0.0, 0.0, 48.792479]], "positions": [[1.193313, 1.71135, 48.509991], [1.187684, 1.699473, 7.646328], [1.185303, 1.701917, 15.709449], [4.067184, 1.180027, 8.490605], [4.062889, 1.180217, 16.557553], [1.716514, 4.573602, 48.510238], [1.691816, 4.578973, 7.646328], [1.690088, 4.581716, 15.714111], [4.571316, 4.059527, 8.490605], [4.567571, 4.065535, 16.566774], [0.547591, 0.169099, 2.027787], [0.571064, 0.181458, 10.085583], [0.565757, 0.188468, 18.149586], [2.339334, 3.028184, 2.015883], [2.308436, 3.060958, 10.085583], [2.31543, 3.052323, 18.145279], [1.185128, 1.702183, 4.449627], [1.187684, 1.699473, 12.524838], [1.143669, 1.725005, 20.550274], [4.064625, 1.178377, 3.616265], [4.067184, 1.180027, 11.68056], [4.068398, 1.199085, 19.748889], [1.700489, 4.581347, 4.442622], [1.691816, 4.578973, 12.524838], [1.614433, 4.516329, 20.535151], [4.573268, 4.05098, 3.617808], [4.571316, 4.059527, 11.68056], [4.54686, 4.06903, 19.793154], [5.1876, 5.572901, 6.052327], [5.187936, 5.577542, 14.119816], [3.450576, 2.695574, 6.053059], [3.450564, 2.698042, 14.119816], [3.401093, 2.784585, 22.228024], [0.023661, -0.011171, -0.035455], [0.0, 0.0, 8.068466], [-0.002924, 0.005422, 16.137452], [2.8795, 2.8795, 8.068466], [2.877933, 2.8812, 16.137524], [-0.006539, -0.006035, 4.032376], [0.0, 0.0, 12.102699], [0.005054, 0.006566, 20.161855], [2.888821, 2.88036, 4.047816], [2.8795, 2.8795, 12.102699], [2.847293, 2.873642, 20.161654], [2.910169, 5.545028, 2.01878], [2.932813, 5.525317, 10.085583], [2.927469, 5.532032, 18.16077], [5.707794, 2.634078, 2.016573], [5.705687, 2.645817, 10.085583], [5.69978, 2.657877, 18.167822], [2.826149, 0.230879, 6.053672], [2.826187, 0.233683, 14.119816], [0.054726, 3.11038, 6.05259], [0.053313, 3.113183, 14.119816], [0.035698, 3.117053, 22.095509], [1.197644, 1.690126, 23.862631], [1.241188, 1.638933, 32.127389], [1.241281, 1.636403, 40.308676], [4.106473, 1.247561, 24.57744], [4.120688, 1.240567, 32.71394], [4.118938, 1.238967, 40.898018], [4.089961, 1.23947, 0.429199], [1.610499, 4.510164, 23.893957], [1.638312, 4.518433, 32.127389], [1.637169, 4.515624, 40.310142], [4.512843, 4.128312, 24.564995], [4.517812, 4.120067, 32.71394], [4.515766, 4.117592, 40.89894], [4.517937, 4.088323, 0.427939], [0.416677, 0.10732, 26.27894], [0.391888, 0.08451, 34.467142], [0.392509, 0.084577, 42.652379], [2.469417, 2.970884, 26.2799], [2.487612, 2.96401, 34.467142], [2.482142, 2.959291, 42.650802], [1.245113, 1.642089, 28.630047], [1.241188, 1.638933, 36.806894], [1.242981, 1.637802, 44.997396], [4.12855, 1.253877, 28.031212], [4.120688, 1.240567, 36.220343], [4.119744, 1.243248, 44.394875], [1.636448, 4.521829, 28.622669], [1.638312, 4.518433, 36.806894], [1.637314, 4.512106, 44.992219], [4.509814, 4.13551, 28.026145], [4.517812, 4.120067, 36.220343], [4.510211, 4.119691, 44.392066], [5.303055, 5.603649, 22.229686], [5.367776, 5.676472, 30.372079], [5.367112, 5.67449, 38.560095], [5.342475, 5.644623, 46.734754], [3.272799, 2.799227, 30.372685], [3.271388, 2.79499, 38.560095], [3.293401, 2.777006, 46.746596], [-0.022613, 0.02391, 24.230228], [0.0, 0.0, 32.420665], [0.000115, -0.001554, 40.611936], [2.888295, 2.891656, 24.23029], [2.8795, 2.8795, 32.420665], [2.878453, 2.877828, 40.603325], [2.851085, 2.873682, -0.036304], [0.004135, 0.005807, 28.326098], [0.0, 0.0, 36.513618], [-0.008035, 0.000501, 44.715933], [2.876669, 2.881865, 28.327221], [2.8795, 2.8795, 36.513618], [2.879261, 2.877359, 44.68459], [2.913113, 5.604477, 26.304209], [2.908681, 5.610185, 34.467142], [2.905534, 5.607369, 42.650709], [5.722471, 2.735832, 26.293247], [5.729819, 2.730685, 34.467142], [5.726883, 2.725574, 42.6518], [2.826855, 0.185434, 22.123403], [2.851239, 0.15086, 30.37958], [2.850319, 0.148815, 38.560095], [2.847779, 0.149874, 46.7259], [0.029199, 3.031974, 30.379986], [0.029181, 3.028315, 38.560095], [0.034135, 3.051985, 46.732027]]}}, "run_times": ["r²SCAN relaxation of a strained layer in the DFT code, 4 runs (20 atoms): 32 to 103 s each on 16 vCPUs (AMD EPYC, Intel Xeon).", "r²SCAN bands and permittivity of a strained layer in the DFT code, 2 runs (20 atoms): 73 to 120 s each on 16 vCPUs (AMD EPYC, Intel Xeon).", "r²SCAN, HSE06, dielectric-dependent hybrid and spin–orbit levels of a strained layer in the DFT code, 2 runs (20 atoms): 141 to 383 s each on 16 vCPUs (AMD EPYC, Intel Xeon).", "r²SCAN relaxation of the superlattice (120 atoms): 357 s on 16 vCPUs (Intel Xeon)."]}